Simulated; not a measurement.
{"property": "hyperfine couplings of a paramagnetic defect, as ESR and ENDOR would see them", "host": "β-Ga₂O₃", "formula": "Ga2O3", "defect": "Be on a site of Ga next to Ca on a site of Ga", "symbol": "Be_Ga–Ca_Ga", "charge": -1, "spin_S": "1/2", "lies_on": "site 1 of Ga's 2 kinds (4 O at a mean 1.84 Å in the crystal) and site 2 of Ga's 2 kinds (6 O at a mean 2.00 Å in the crystal)", "method": "Every coupling is calculated by DFT, and not measured, in the plane-wave PAW program VASP 6.6.1 (a patched build), with the tensors as in Szász, Hornos, Marsman and Gali (Phys. Rev. B 88, 075202). Each is under its method's name: the screened hybrid HSE06; DD-PBE0, an unscreened hybrid with a share of 1/ε∞ = 0.265 of exact exchange (with ε∞ from r²SCAN in our DFT code); the meta-GGA r²SCAN; or the GGA PBEsol. With less exact exchange a trapped carrier tends to spread further. The cell has 170 sites, on r²SCAN's lattice from our DFT code, with the Γ point alone, a cutoff of 405 eV and the PAW files Be_sv, Ca_sv_GW, Ga_d_GW and O. The starting structure and the spin came from an earlier search over sites, shapes and spins, in r²SCAN and HSE06 in our DFT code. HSE06 relaxed it at that spin, aiming at forces under 0.05 eV/Å. Each method was then made self-consistent at that one structure and spin, from HSE06's orbitals. The contact term includes VASP's perturbative term for the core's polarisation at O, which VASP finds with a GGA's potential in every method. It leaves out the frozen core's polarisation at Ca and Ga. The calculation is scalar-relativistic, with no spin–orbit coupling, and so has no g shift and no orbital term. It has no vibrations either. Nuclear spins, moments and abundances are from EasySpin's table, after Stone (IAEA INDC(NDS)-0658 and 0650).", "lab_check": "For nuclei other than transition-metal guests' own, the method passed its check against 73 measured couplings of 45 centres: HSE06's median error in a coupling's size was 7%, with 65 within 30%. DD-PBE0's was 7%, r²SCAN's 10% and PBEsol's 19%. HSE06's median error in 16 measured quadrupole couplings' sizes was 8%, and 58 of 71 centres had the point group of their source's model. Signs weren't checked, and many of the measured values were read from abstracts or from others' tables. Another 8 measured centres have no finished calculation.", "known_error": "In tests in HSE06 on a few centres, the largest coupling of the atom with the most spin changed by up to 7% in a cell twice as large (5 centres, in SiC, AlN, Si₃N₄ and HfO₂), by up to 3% with a higher cutoff and finer grids (9 centres), and by under 1% when relaxed further (10). In the first two of those tests, weaker couplings changed by up to 11% and 6%. All of those were at the Γ point. For five more centres in smaller cells of InGaZnO₄, In₂O₃ and ZnO, three of them at a mean-value point, the higher cutoff and finer grids changed none by over 4%. In narrower gaps the spin reaches further, and the errors are larger: for Se⁺ in Si, in PBEsol, 512 sites on a mesh changed the nearest Si's coupling by about 20%, and a weaker one by over a factor of two. Each PAW file was tested on a few small radicals or free ions, against all-electron X2C in PySCF in the same functional, with the coupling's operator by our own code. Each isotope below has VASP's error in a for the worst test with s-like spin, and for the worst with pure p or d spin, whose a comes from polarisation alone, where there was such a test. Those errors are percentages of the all-electron HSE06 value, and a positive one lies on the side away from zero. With p or d spin, much of r²SCAN's and PBEsol's difference from HSE06 in a is this error in the core's treatment, so b and the atoms' spins compare the functionals more fairly. The field gradients weren't tested in that way. Quadrupole couplings of B, Zn, Ga, Ge and In may be somewhat off. Searching 61 defects again, with three times the random moves, found a lower state at 7 of their 183 stable charges (4%).", "definitions": "Couplings are for H = S·A·I, with the state's whole spin S, and include the sign of the isotope's magnetic moment. The isotropic part a is the contact term. The axial part b is half of the dipolar principal value of largest size, so an axial tensor has a + 2b along its axis and a − b across it. At g = 2, 28.0 MHz splits a line by 1 mT. Vzz is the electric field gradient's principal value of largest size, and η is |Vxx − Vyy|/|Vzz|. In the methods other than HSE06, b and Vzz are from the principal values whose axes lie nearest to HSE06's. An atom's spin is the net spin, in electrons, of all the space that is nearer to it than to any other atom, so a vacancy's is shared among its neighbours. The parts by angular momentum are those within its PAW sphere, which misses much of a diffuse orbital and can take in some of a neighbour's. Places are in Å from the defect's middle. They and the axes are in the Cartesian frame of the primitive cell below. A small v is a vacancy.", "notes": ["The quadrupole coupling of Be may be somewhat too large, through its PAW file.", "In r²SCAN the a of Be is a little rough. "], "structure_in_HSE06": {"in_words": "One Be lies on a 4-fold site of Ga, with 4 O at 1.63 to 1.73 Å. One Ca lies on a 6-fold site of Ga, with 6 O at 2.15 to 2.35 Å. Those two atoms are 3.36 Å apart.", "atoms_as_element_x_y_z_spin": ["Be -0.08 -0.76 -1.50 -0.01", "Ca 0.08 0.76 1.50 0.00", "O -0.99 -2.11 -1.58 0.10", "O -0.93 0.65 -1.49 0.00", "O 1.23 -0.73 -2.52 0.00", "O 0.37 -1.11 0.14 0.86", "O -2.06 0.79 1.30 0.00", "O 0.54 2.56 0.37 0.00", "O 2.13 0.76 2.44 0.00", "O -0.05 -0.91 3.11 0.00", "O -0.05 2.45 3.12 0.00"]}, "spin_on_all_atoms_by_element": {"HSE06": {"Be": -0.01, "Ca": 0.0, "Ga": -0.01, "O": 1.02}, "DD-PBE0": {"Be": -0.01, "Ca": 0.0, "Ga": -0.01, "O": 1.02}, "r²SCAN": {"Be": -0.01, "Ca": 0.0, "Ga": -0.01, "O": 1.02}, "PBEsol": {"Be": -0.01, "Ca": 0.0, "Ga": -0.01, "O": 1.01}}, "isotopes": {"⁹Be": {"I": "3/2", "γ/2π_MHz/T": -5.983, "Q_barn": 0.0529, "natural_abundance_percent": 100.0, "tests_on_radicals": {"with s-like spin": {"all_electron_a_in_HSE06_MHz": -180, "VASP's_error_percent": {"HSE06": 0, "r²SCAN": -8, "PBEsol": 1}}, "VASP's_error_in_b_in_HSE06_percent": -4}}, "⁴³Ca": {"I": "7/2", "γ/2π_MHz/T": -2.869, "Q_barn": -0.0408, "natural_abundance_percent": 0.135, "tests_on_radicals": {"with s-like spin": {"all_electron_a_in_HSE06_MHz": -299, "VASP's_error_percent": {"HSE06": 2, "r²SCAN": 3, "PBEsol": 3}}, "VASP's_error_in_b_in_HSE06_percent": -3}}, "¹⁷O": {"I": "5/2", "γ/2π_MHz/T": -5.774, "Q_barn": -0.0256, "natural_abundance_percent": 0.038, "tests_on_radicals": {"with s-like spin": {"all_electron_a_in_HSE06_MHz": -275, "VASP's_error_percent": {"HSE06": 3, "r²SCAN": 15, "PBEsol": 6}}, "with pure p spin": {"all_electron_a_in_HSE06_MHz": -58.8, "VASP's_error_percent": {"HSE06": 5, "r²SCAN": 69, "PBEsol": 19}}, "VASP's_error_in_b_in_HSE06_percent": 2}}, "⁶⁹Ga": {"I": "3/2", "γ/2π_MHz/T": 10.248, "Q_barn": 0.171, "natural_abundance_percent": 60.108, "tests_on_radicals": {"with s-like spin": {"all_electron_a_in_HSE06_MHz": 1783, "VASP's_error_percent": {"HSE06": -1, "r²SCAN": -3, "PBEsol": 0}}, "with pure p spin": {"all_electron_a_in_HSE06_MHz": -310, "VASP's_error_percent": {"HSE06": 22, "r²SCAN": 31, "PBEsol": 5}}, "VASP's_error_in_b_in_HSE06_percent": -2}}}, "about_the_shells": "No symmetry was imposed on the runs. The approximate point group has those of the crystal's operations that keep the nearby atoms within 0.07 Å (0.2 Å in a flexible network, if its bonds match), and the main spins and their couplings within 15%, in HSE06 or on a mesh if one was run. Spins and tensors are averaged over it, since the supercell and its k-point often have less symmetry than the defect. Where they split like nuclei by more than that, the group found is too low. A shell is the nuclei of one element that lie about as far from the defect's middle and whose principal values match within about 5% of the largest, by symmetry or by chance. Its values are their mean, and its place, neighbours and axis are those of one of them. Only the defect's own atoms, those with the most spin and the most strongly coupled are given, and none that lies nearly as close to the defect's image in the next cell. The values are for one frozen structure, whose spin can be gathered on fewer atoms than ESR finds. A real centre that hops or tunnels between like distortions shows their average, and one on another of the host's sites may differ.", "approximate_point_group": "C1", "shells": [{"nucleus": "⁹Be", "count": 1, "role": "the defect's own", "place_Å": "-0.08 -0.76 -1.50", "from_the_nearest_atom_with_the_most_spin_Å": 1.73, "neighbours": "4 O at 1.63 to 1.73 Å", "spin_on_each_atom": {"HSE06": -0.007, "DD-PBE0": -0.007, "r²SCAN": -0.009, "PBEsol": -0.006}, "spin_in_its_sphere_in_HSE06": {"s": -0.003, "p": -0.006}, "isotropic_a_MHz": {"HSE06": 3.71, "DD-PBE0": 3.68, "r²SCAN": 4.17, "PBEsol": 3.02}, "axial_b_MHz": {"HSE06": -1.38, "DD-PBE0": -1.4, "r²SCAN": -1.2, "PBEsol": -0.96}, "principal_values_in_HSE06_MHz": [5.44, 4.75, 0.95], "axis_of_b_in_HSE06": "0.18 -0.22 0.96", "quadrupole_coupling_eQVzz/h_MHz": {"HSE06": 0.71, "DD-PBE0": 0.71, "r²SCAN": 0.63, "PBEsol": 0.56}, "η_in_HSE06": 0.12}, {"nucleus": "⁴³Ca", "count": 1, "role": "the defect's own", "place_Å": "0.08 0.76 1.50", "from_the_nearest_atom_with_the_most_spin_Å": 2.33, "neighbours": "6 O at 2.15 to 2.35 Å", "spin_on_each_atom": {"HSE06": -0.001, "DD-PBE0": -0.001, "r²SCAN": -0.001, "PBEsol": 0.0}, "spin_in_its_sphere_in_HSE06": {"s": -0.001, "d": -0.001}, "isotropic_a_MHz": {"HSE06": 2.22, "DD-PBE0": 2.25, "r²SCAN": 2.31, "PBEsol": 1.83}, "axial_b_MHz": {"HSE06": -0.34, "DD-PBE0": -0.33, "r²SCAN": -0.38, "PBEsol": -0.38}, "principal_values_in_HSE06_MHz": [2.58, 2.53, 1.54], "axis_of_b_in_HSE06": "0.63 -0.57 -0.52", "quadrupole_coupling_eQVzz/h_MHz": {"HSE06": -3.97, "DD-PBE0": -3.98, "r²SCAN": -3.89, "PBEsol": -3.64}, "η_in_HSE06": 0.31}, {"nucleus": "¹⁷O", "count": 1, "role": "the one with the most spin in HSE06", "place_Å": "0.37 -1.11 0.14", "neighbours": "1 Be at 1.73 Å, 1 Ga at 2.06 Å and 1 Ca at 2.33 Å", "spin_on_each_atom": {"HSE06": 0.856, "DD-PBE0": 0.864, "r²SCAN": 0.784, "PBEsol": 0.655}, "spin_in_its_sphere_in_HSE06": {"s": 0.012, "p": 0.679}, "isotropic_a_MHz": {"HSE06": -47.7, "DD-PBE0": -48.6, "r²SCAN": -94.7, "PBEsol": -26.2}, "core's_part_of_a_in_HSE06_MHz": 107, "axial_b_MHz": {"HSE06": -126, "DD-PBE0": -128, "r²SCAN": -117, "PBEsol": -95.9}, "principal_values_in_HSE06_MHz": [-301, 80.2, 77.5], "axis_of_b_in_HSE06": "0.96 0.26 0.13", "quadrupole_coupling_eQVzz/h_MHz": {"HSE06": -14.4, "DD-PBE0": -14.6, "r²SCAN": -13.1, "PBEsol": -10.1}, "η_in_HSE06": 0.51}, {"nucleus": "¹⁷O", "count": 1, "place_Å": "-0.99 -2.11 -1.58", "from_the_nearest_atom_with_the_most_spin_Å": 2.41, "neighbours": "1 Be at 1.63 Å and 2 Ga at 1.84 to 1.93 Å", "spin_on_each_atom": {"HSE06": 0.103, "DD-PBE0": 0.097, "r²SCAN": 0.145, "PBEsol": 0.193}, "spin_in_its_sphere_in_HSE06": {"s": 0.003, "p": 0.091}, "isotropic_a_MHz": {"HSE06": -19.6, "DD-PBE0": -19.9, "r²SCAN": -26.3, "PBEsol": -15.5}, "core's_part_of_a_in_HSE06_MHz": 15.1, "axial_b_MHz": {"HSE06": -18.1, "DD-PBE0": -17.1, "r²SCAN": -24.5, "PBEsol": -30.8}, "principal_values_in_HSE06_MHz": [-55.7, -1.62, -1.47], "axis_of_b_in_HSE06": "0.22 0.35 0.91", "quadrupole_coupling_eQVzz/h_MHz": {"HSE06": 4.76, "DD-PBE0": 4.82, "r²SCAN": 4.07, "PBEsol": 3.49}, "η_in_HSE06": 0.42}, {"nucleus": "⁶⁹Ga", "count": 1, "place_Å": "0.06 -2.36 1.74", "from_the_nearest_atom_with_the_most_spin_Å": 2.06, "neighbours": "6 O at 1.92 to 2.06 Å", "spin_on_each_atom": {"HSE06": -0.005, "DD-PBE0": -0.005, "r²SCAN": -0.006, "PBEsol": -0.004}, "spin_in_its_sphere_in_HSE06": {"s": -0.003, "p": -0.005, "d": 0.001}, "isotropic_a_MHz": {"HSE06": -48.0, "DD-PBE0": -47.6, "r²SCAN": -48.2, "PBEsol": -46.3}, "axial_b_MHz": {"HSE06": 0.42, "DD-PBE0": 0.43, "r²SCAN": 0.45, "PBEsol": 0.49}, "principal_values_in_HSE06_MHz": [-48.8, -48.0, -47.2], "quadrupole_coupling_eQVzz/h_MHz": {"HSE06": 17.6, "DD-PBE0": 17.8, "r²SCAN": 15.8, "PBEsol": 13.8}, "η_in_HSE06": 0.79}, {"nucleus": "⁶⁹Ga", "count": 1, "place_Å": "-0.05 -3.65 -1.23", "from_the_nearest_atom_with_the_most_spin_Å": 2.92, "neighbours": "4 O at 1.84 to 1.87 Å", "spin_on_each_atom": {"HSE06": -0.002, "DD-PBE0": -0.002, "r²SCAN": -0.002, "PBEsol": -0.002}, "spin_in_its_sphere_in_HSE06": {"s": -0.001, "p": -0.001}, "isotropic_a_MHz": {"HSE06": -13.8, "DD-PBE0": -13.2, "r²SCAN": -21.0, "PBEsol": -24.5}, "axial_b_MHz": {"HSE06": 0.62, "DD-PBE0": 0.63, "r²SCAN": 0.72, "PBEsol": 0.7}, "principal_values_in_HSE06_MHz": [-14.6, -14.4, -12.6], "axis_of_b_in_HSE06": "0.24 0.71 0.66", "quadrupole_coupling_eQVzz/h_MHz": {"HSE06": 21.6, "DD-PBE0": 21.7, "r²SCAN": 20.7, "PBEsol": 20.2}, "η_in_HSE06": 0.56}, {"nucleus": "⁶⁹Ga", "count": 1, "place_Å": "-2.89 -2.24 -1.88", "from_the_nearest_atom_with_the_most_spin_Å": 4.0, "neighbours": "6 O at 1.92 to 2.08 Å", "spin_on_each_atom": {"HSE06": 0.0, "DD-PBE0": 0.0, "r²SCAN": 0.0, "PBEsol": 0.001}, "spin_in_its_sphere_in_HSE06": {"s": -0.001, "d": 0.001}, "isotropic_a_MHz": {"HSE06": -10.7, "DD-PBE0": -10.2, "r²SCAN": -16.3, "PBEsol": -17.2}, "axial_b_MHz": {"HSE06": 0.7, "DD-PBE0": 0.66, "r²SCAN": 0.84, "PBEsol": 1.02}, "principal_values_in_HSE06_MHz": [-11.6, -11.1, -9.3], "axis_of_b_in_HSE06": "0.99 -0.03 -0.10", "quadrupole_coupling_eQVzz/h_MHz": {"HSE06": 10.4, "DD-PBE0": 10.5, "r²SCAN": 9.83, "PBEsol": 9.63}, "η_in_HSE06": 0.17}, {"nucleus": "¹⁷O", "count": 1, "place_Å": "-1.84 -2.23 1.33", "from_the_nearest_atom_with_the_most_spin_Å": 2.76, "neighbours": "3 Ga at 1.84 to 1.95 Å", "spin_on_each_atom": {"HSE06": 0.017, "DD-PBE0": 0.017, "r²SCAN": 0.019, "PBEsol": 0.02}, "spin_in_its_sphere_in_HSE06": {"s": 0.001, "p": 0.016}, "isotropic_a_MHz": {"HSE06": -3.08, "DD-PBE0": -3.29, "r²SCAN": -2.72, "PBEsol": -0.75}, "core's_part_of_a_in_HSE06_MHz": 2.6, "axial_b_MHz": {"HSE06": -3.55, "DD-PBE0": -3.51, "r²SCAN": -3.83, "PBEsol": -3.63}, "principal_values_in_HSE06_MHz": [-10.2, 0.53, 0.41], "axis_of_b_in_HSE06": "0.77 0.40 -0.50", "quadrupole_coupling_eQVzz/h_MHz": {"HSE06": 6.87, "DD-PBE0": 6.86, "r²SCAN": 6.7, "PBEsol": 6.73}, "η_in_HSE06": 0.12}], "agreement_between_methods": {"about": "Each is against HSE06. The overlap is 1 − Σ|s − s′|/Σ(|s| + |s′|) over all atoms, and is 1 where their spins are the same. The counts and the mean are over the shells above that have a principal value of 5 MHz or more in HSE06, and the mean is of the changes' sizes, in the principal value whose axis lies nearest to that of HSE06's largest. DD-PBE0 has nearly HSE06's share of exact exchange in this host, so their agreement is little test.", "DD-PBE0": {"overlap_of_the_atoms'_spins": 0.99, "shells_with_the_same_sign_of_a": "7 of 7", "same_strongest_shell": true, "mean_change_in_the_largest_principal_value_percent": 2}, "r²SCAN": {"overlap_of_the_atoms'_spins": 0.93, "shells_with_the_same_sign_of_a": "7 of 7", "same_strongest_shell": true, "mean_change_in_the_largest_principal_value_percent": 22}, "PBEsol": {"overlap_of_the_atoms'_spins": 0.8, "shells_with_the_same_sign_of_a": "7 of 7", "same_strongest_shell": true, "mean_change_in_the_largest_principal_value_percent": 34}}, "host_crystal": {"space_group": "C2/m", "primitive_cell_Å": ["0.0000 3.0398 0.0000", "-1.3888 0.0000 5.6410", "6.1283 -1.5199 0.0022"], "supercell_matrix": [[-2, -2, -1], [-4, 1, 0], [1, -1, -2]], "nearest_image_Å": 12.6}, "run_times": ["a rough start in PBEsol or PBEsol+U, an HSE06 relaxation, and the couplings in HSE06 and then in the three other methods, in VASP (170 atoms): 15,156 s on 32 vCPUs (AMD EPYC)."]}